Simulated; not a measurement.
{"formula": "AlV3O9", "space_group": "C2/c", "property": "effective masses", "method": {"name": "r²SCAN without spin–orbit coupling or phonons, as the bare bands' conductivity masses, averaged over each edge's carriers at 300 K", "program": "The DFT code and BoltzTraP2 26.3.1"}, "notes": ["A carrier's mass is the harmonic mean over directions.", "The distance to the next band is the least at one k-point, among the states within 0.1 eV of the edge.", "A density-of-states mass gives the effective density of states at 300 K, and can lie under the conductivity mass where a band isn't parabolic.", "Coordinates of k are in the reciprocal axes of the conventional cell.", "The remaining notes are on the crystal's structure and ground state.", "In our tests on thirteen oxides of pentavalent V, the gap in r²SCAN was from 13% narrower than the measured one to 30% wider, and more often wider."], "caution": "Some of these results are doubtful; see the notes after them.", "values": {"electron_mass_mₑ": 5.7, "electron_masses_by_direction_mₑ": {"at 7° from c": 3.6, "at 7° from the normal to the bc plane": 8.1, "along b": 8.2}, "electron_density_of_states_mass_mₑ": 5.1, "effective_density_of_conduction_states_at_300_K_per_cm3": 2.9e+20, "conduction_bottom_at": "zone-boundary point k = (1, 0, 0)", "distance_to_the_next_conduction_band_eV": 0.04, "hole_mass_mₑ": 7.0, "hole_masses_by_direction_mₑ": {"at 7° from the normal to the bc plane": 2.8, "at 7° from c": 26, "along b": 29}, "hole_density_of_states_mass_mₑ": 10, "effective_density_of_valence_states_at_300_K_per_cm3": 8e+20, "valence_top_at": "Γ", "distance_to_the_next_valence_band_eV": 0.04}, "structure": {"cell": {"a": 13.838, "b": 6.852, "c": 9.839, "beta": 125.85}, "sites": [["Al", "4c", 0.25, 0.25, 0], ["V", "4e", 0, 0.4857, 0.25], ["V", "8f", 0.1248, 0.1031, 0.1823], ["O", "4a", 0, 0, 0], ["O", "8f", 0.0733, 0.3337, 0.1937], ["O", "8f", 0.1033, 0.3762, 0.9075], ["O", "8f", 0.1693, 0.0355, 0.8475], ["O", "8f", 0.2333, 0.1294, 0.1586]], "relaxed_in": "r²SCAN", "starting_structure": "a calculated one from the Alexandria database"}, "ground_state": {"method": "r²SCAN", "program": "dft", "energy_above_hull_meV_per_atom": 5, "magnetic_order": "none"}, "notes_on_the_results": {"on_the_method": {"known_error": "We have no test on bands as narrow as its electrons' and holes', whose masses depend strongly on the functional, and whose real carriers often hop as small polarons."}}, "run_times": {"this_property": ["r²SCAN single point with band energies, 6 runs (26 atoms, 30 k-points): from 11 s (bands at 46 k-points) to 70 s (bands at 320 k-points) on 16 vCPUs, summing to 3.8 min.", "BoltzTraP2, band interpolation and Boltzmann transport (26 atoms, 10 bands, 703 irreducible k-points): 25 s on 4 vCPUs (Intel Xeon).", "Together these used 62 vCPU-minutes."]}}